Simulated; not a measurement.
{"fragment": "Ta(CH3)(NH2)Cl2", "formula": "TaCH5NCl2", "face": "ε-TaN(10-11)", "about": "Part of a network of reactions for the thermal atomic layer deposition of TaN on itself. The slab was cut from the crystal at rev-vdW-DF2's lattice (a = 5.210, c = 2.913 Å), and is 9.2 Å thick, with its lowest 58% of atoms held and N outermost. In rev-vdW-DF2 it had the lowest surface energy of 12 endings with the film's own formula, of 4 low-index faces that aren't polar, each in its smallest cell. In rev-vdW-DF2's tests of this slab with Cl, CO and an adatom, a finer k-mesh than the energies' moved an energy of adsorption by up to 0.02 eV (0.7%), a wider cell (where the site was the same) by 0.006 eV (0.3%), and more held layers by 0.03 eV (1.1%), where the percentages are of those energies' mean size. Vibrations are taken on a rigid slab, so by the reduced mass the stretch of a bond to one of its N, other than H's, can be a quarter or more too low. The film is taken to be this form of the crystal, though it may grow in another, or be amorphous.", "method": "Plane-wave PAW DFT. rev-vdW-DF2 made the structures and vibrations, from starts that learned potentials proposed, and r²SCAN+rVV10, optB88-vdW and RPBE are single points on those structures. optB88-vdW is close kin to rev-vdW-DF2, so their agreement shows little, and RPBE has no dispersion, so it binds large fragments too weakly. A star marks what is adsorbed. Each fragment is alone in its cell on a clean face, where a film that grows is crowded and rough. Energies are electronic, with no zero-point energy unless they say so. The slab is Ta48N48, with its lowest 56 atoms held, in a cell of 1.12 nm² by 27.5 Å, with a dipole correction. Its k-mesh is 2×2 shifted for structures and 3×3 shifted for energies, which are extrapolated from a Gaussian smearing of 0.2 eV. Each energy had a search for lower electronic states. rev-vdW-DF2's also tested for a magnet, and the other methods have spin only where it found one. Free molecules and solids were relaxed in rev-vdW-DF2 too, in cells and meshes of their own, and each method has one cutoff for them and the slab. Atoms count as bonded within 1.22 times the sum of their covalent radii plus 0.1 Å, and hollows of different stacking aren't told apart. Wavenumbers are with the slab held still, so by the reduced mass the stretch of a bond to one of its atoms is too low, by up to about half where that atom is much the lighter.", "search": "The learned potential PET-MAD relaxed 112 starts, which were made by docking it at random sites. It then tried 96 changes to the lowest. Another learned potential relaxed 144 more starts. DFT relaxed 5 of the proposed structures.", "known_errors": ["Against 9 binding energies of H, O and small molecules on Ru, Rh and Ir, derived from measurements, the mean absolute error was 0.33 eV (29% of the mean size) in rev-vdW-DF2, 0.49 (43%) in r²SCAN+rVV10, 0.33 (29%) in optB88-vdW and 0.29 (25%) in RPBE. In rev-vdW-DF2, all of them were too strong. RPBE's error is mostly that of NH₃ and two alkanes, which it binds too weakly or not at all. In rev-vdW-DF2, 7 differences between them of over 0.2 eV (0.61 on average) were 25% off, and 100% had the right sign. So rev-vdW-DF2 missed our pass mark (0.2 eV and 25%, with differences under 50% off and 85% right in sign). Trends between faces are barely tested. No measured case had a halogen, a precursor or a large ligand, or was on Mo or a compound.", "In all 26 whole reactions that were checked against tabulated enthalpies (of metal halides, carbonyls and RuO₄), all four methods put the way from the gaseous precursor to the film too far uphill, by a mean 1.6 to 1.9 eV a molecule (47% to 57% of the mean size). Their spread doesn't show this error, and how it's shared among the steps is unknown.", "A random 75 early fragments were searched again, about three times as hard and from another seed. In rev-vdW-DF2 that found a state over 0.1 eV lower (3% of a mean formation energy) in 6 of them, by at most 0.8 eV. The larger ones among them had had about 50 to 65 starts on PET-MAD, where later ones have 112."], "first_starts_that_became_something_else_on_PET-MAD": {"Ta(CH3)(NH2)Cl* + Cl*": 18, "Ta(NH2)Cl2* + CH3*": 6, "Ta(CH3)Cl2* + NH2*": 4, "Ta(NH2)Cl* + CH3* + Cl*": 2, "others": 1}, "formation_energy_eV": {"reaction": "Ta(solid) + CH4(g) + 2 HCl(g) + NH3(g) → Ta(CH3)(NH2)Cl2* + 2 H2(g)", "rev-vdW-DF2": -5.15, "r²SCAN+rVV10": -5.6, "optB88-vdW": -5.38, "RPBE": -3.25, "range": "2.35 eV, 49% of their mean size (0.45 eV without RPBE)", "signs": "agree"}, "in_rev-vdW-DF2": {"bonded": "Ta to 2 N and 4 Ta; C to 1 Ta; H to 1 Ta; Cl to 1 Ta; N to 2 Ta", "bonds_to_the_slab_Å": {"Ta1–N(s)": [2.04, 2.14], "Ta1–Ta(s)": [2.89, 2.94, 3.06, 3.56], "C2–Ta(s)": [2.46], "H4–Ta(s)": [2.11], "Cl7–Ta(s)": [2.68], "N8–Ta(s)": [2.2, 2.32]}, "own_bonds_Å": {"Ta1–C2": 2.23, "C2–H4": 1.15, "Ta1–Cl6": 2.37, "Ta1–Cl7": 2.56, "Ta1–N8": 2.71}, "bader_charge_e": -0.48, "bader_charges_e": {"Ta1": 1.88, "C2": -0.55, "Cl6": -0.62, "Cl7": -0.64, "N8": -1.34}, "work_function_eV": {"clean": 4.28, "with_it": 4.66}, "d_band_centre_of_the_bonded_atoms_when_clean_eV": 0.92, "largest_move_of_a_slab_atom_Å": 0.16, "wavenumbers_cm-1": "61 73 92 110 139 150 169 187 222 258 296 325 333 415 426 456 551 595 720 753 844 1248 1303 1423 1451 2465 2928 2993 3241 3387", "poses_and_their_eV_above_it_on_the_structures_mesh": [["Ta to 2 N and 4 Ta; C to 1 Ta; H to 1 Ta; Cl to 1 Ta; N to 2 Ta", 0.0], ["Ta to 1 N and 4 Ta; C to 1 Ta; H to 1 Ta; Cl to 1 Ta; N to 1 Ta", 0.02], ["Ta to 1 N and 4 Ta; Cl to 1 Ta (×2); N to 1 Ta", 0.15], ["Ta to 2 N and 3 Ta; Cl to 1 Ta (×2); N to 1 Ta", 0.15]], "structure_Å": "Ta1 0.00 0.00 1.11; C2 2.04 -0.53 1.82; H3 2.33 0.18 2.62; H4 3.01 -0.79 1.26; H5 1.86 -1.52 2.27; Cl6 -0.88 -0.49 3.26; Cl7 0.58 2.40 1.79; N8 -2.29 1.41 0.76; H9 -1.70 1.89 1.46; H10 -2.96 0.82 1.28; Ta(s) -1.75 0.35 -1.23; Ta(s) 0.25 2.99 -0.80; Ta(s) 0.23 -2.30 -0.89; N(s) 0.33 0.91 -0.80; Ta(s) 2.40 0.23 -0.48; N(s) -1.25 -1.28 0.14; Ta(s) -3.01 3.03 -0.52"}, "doubts": ["Some of these results are doubtful; see the notes after them."], "notes_on_the_results": {"doubts": ["In DFT 1 of its 5 starts didn't stay whole, and the lowest of those became Ta(CH3)(NH2)Cl* + Cl*, so this minimum may be a high and short-lived one, whose energy is no guide to how strongly the face binds it."]}, "run_times": ["a search for a fragment's poses with the learned potential PET-MAD (106 atoms): 1,397 s on 16 vCPUs (Intel Xeon).", "relaxations with a learned potential, and not DFT (106 atoms): 15 s on one shared H100.", "rev-vdW-DF2 relaxation of a slab, 6 runs (96 to 106 atoms): 72 to 1,121 s each on 16 vCPUs (AMD EPYC, Intel Xeon).", "rev-vdW-DF2 single point on a slab, with a search for lower electronic states, 3 runs (96 to 106 atoms): 88 to 809 s each on 16 vCPUs (AMD EPYC, Intel Xeon).", "r²SCAN+rVV10 single point on a slab, with a search for lower electronic states, 2 runs (96 to 106 atoms): 280 to 1,140 s each on 16 vCPUs (AMD EPYC, Intel Xeon).", "optB88-vdW single point on a slab, with a search for lower electronic states, 2 runs (96 to 106 atoms): 127 to 220 s each on 16 vCPUs (Intel Xeon).", "RPBE single point on a slab, with a search for lower electronic states, 2 runs (96 to 106 atoms): 103 to 147 s each on 16 vCPUs (Intel Xeon).", "a run of the DFT code that needed more memory (106 atoms): 799 s on 16 vCPUs (AMD EPYC).", "rev-vdW-DF2 single point on a slab, with a search for lower electronic states (106 atoms): 400 s on 32 vCPUs (AMD EPYC).", "rev-vdW-DF2 force constants of an adsorbate by finite differences in the DFT code, 2 runs (106 atoms): 1,218 to 2,818 s each on 16 vCPUs (Intel Xeon)."]}